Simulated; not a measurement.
{"formula": "SrCo2V2O8", "space_group": "I4_1cd", "property": "effective masses", "method": {"name": "r²SCAN+U without spin–orbit coupling or phonons, as the bare bands' conductivity masses, averaged over each edge's carriers at 300 K", "program": "The DFT code and BoltzTraP2 26.3.1"}, "notes": ["A carrier's mass is the harmonic mean over directions.", "The distance to the next band is the least at one k-point, among the states within 0.1 eV of the edge.", "The moments are held in their order, which a real crystal may have lost at 300 K. Another order, even of nearly the same energy, can halve or double a heavy mass.", "These masses can depend strongly on the U, and with the same U two codes differed by a quarter in one of our tests. Real carriers in such a crystal may hop as small polarons, which are left out.", "The remaining notes are on the crystal's structure and ground state.", "In our tests on oxides, the gap in r²SCAN with a U missed measured ones by 0.5 eV on average, and was about as often too wide as too narrow.", "r²SCAN+U can choose the wrong magnetic order, or give one to a crystal that really has none."], "caution": "Some of these results are doubtful; see the notes after them.", "values": {"electron_mass_mₑ": 8.6, "electron_masses_by_direction_mₑ": {"in the ab plane": 7.4, "along c": 13}, "electron_density_of_states_mass_mₑ": 9.0, "effective_density_of_conduction_states_at_300_K_per_cm3": 6.8e+20, "conduction_bottom_at": "Γ", "distance_to_the_next_conduction_band_of_its_spin_eV": 0.0, "hole_mass_mₑ": 14, "hole_masses_by_direction_mₑ": {"in the ab plane": 21, "along c": 8.7}, "hole_density_of_states_mass_mₑ": 11, "effective_density_of_valence_states_at_300_K_per_cm3": 9.7e+20, "valence_top_at": "Γ", "distance_to_the_next_valence_band_of_its_spin_eV": 0.0}, "structure": {"cell": {"a": 12.256, "c": 8.457}, "sites": [["Sr", "8a", 0, 0, 0], ["Co", "16b", 0.1666, 0.1702, 0.2883], ["V", "16b", 0.0796, 0.2616, 0.9178], ["O", "16b", 0.0007, 0.173, 0.3197], ["O", "16b", 0.0035, 0.3554, 0.5076], ["O", "16b", 0.1559, 0.1831, 0.048], ["O", "16b", 0.1594, 0.332, 0.782]], "relaxed_in": "r²SCAN+U (U = 2.3 eV on Co and 1 eV on V)", "starting_structure": "a calculated one from the Materials Project"}, "ground_state": {"method": "r²SCAN+U", "program": "dft", "energy_above_hull_meV_per_atom": 0, "magnetic_order": "antiferromagnetic"}, "notes_on_the_results": {"on_the_method": {"known_error": "We have no test on magnets or on bands as narrow as its electrons' and holes', whose masses depend strongly on the functional and the U, and whose real carriers often hop as small polarons."}}, "run_times": {"this_property": ["r²SCAN+U single point with band energies, 9 runs (52 atoms, 81 k-points, spin-polarised): from 1.7 min (bands at 1 k-point) to 13 min (bands at 160 k-points) on 16 vCPUs (AMD EPYC), summing to 56 min.", "BoltzTraP2, band interpolation and Boltzmann transport (52 atoms, 52 bands, 261 irreducible k-points): 20 s on 4 vCPUs (AMD EPYC).", "Together these used 15 vCPU-hours."]}}